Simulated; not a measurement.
{"formula": "Tl2Bi2NpS6", "space_group": "C2/m", "property": "refractive index and optical absorption", "method": {"name": "r²SCAN+rVV10 by independent particles, moved to HSE06's gap, without excitons, local fields, phonons or spin–orbit coupling", "program": "dft", "known_error": "We have no test on magnets, and in our tests on 54 other crystals with direct gaps over 1.2 eV, it missed the refractive index measured below the gap by 3% on average."}, "notes": ["Spin–orbit coupling, which is left out, splits a partly filled f shell, and may change the gap and this spectrum markedly.", "The onsets share the error of HSE06's gap. We have no test on such magnets, and in our tests on four magnetic dioxides of actinides HSE06 missed the measured gap by 0.3 eV on average.", "Coordinates of k are in the reciprocal axes of the conventional cell.", "The remaining notes are on the crystal's structure and ground state.", "A partly filled 5f shell has several states in r²SCAN, and a calculation can end in one that is up to 0.1 eV per atom above the lowest, with another gap and another ranking of the magnetic orders.", "The ground state's moments on neptunium are the spins alone, without the orbital moments that spin–orbit coupling brings. The real moments on neptunium, and their order, may be quite different, or they may vanish.", "r²SCAN puts the filled 5f levels of neptunium too high and the empty ones too low, so the real gap may be much wider than r²SCAN's.", "With spin–orbit coupling a gap in r²SCAN+rVV10 is usually too narrow, so it needn't be nearer the real one than the gap without.", "r²SCAN+rVV10 can choose the wrong magnetic order, or give one to a crystal that really has none."], "caution": "The crystal's structure or ground state is in some doubt; see the notes after the results.", "values": {"refractive_index_at_long_wavelengths": 2.81, "electronic_permittivity": 7.91, "refractive_index_at_589_nm": 3.1, "refractive_index_at_589_nm_by_polarisation": {"at 32° from c": 2.98, "at 14° from a": 3.15, "along b": 3.16}, "birefringence_at_long_wavelengths": 0.135, "birefringence_at_589_nm": 0.178, "abbe_number": null, "onset_of_direct_absorption_at_1_per_μm_eV": 2.37, "onset_above_band_gap_eV": 0.2, "onset_of_direct_absorption_at_10_per_μm_eV": 3.33, "direct_absorption_at_589_nm_per_μm": 0, "efficiency_of_an_ideal_solar_cell_0.5_μm_thick_by_direct_absorption_percent": 13.3}, "structure": {"cell": {"a": 7.006, "b": 12.169, "c": 7.771, "beta": 108.13}, "sites": [["Tl", "4g", 0, 0.1694, 0], ["Bi", "4h", 0, 0.3325, 0.5], ["Np", "2c", 0, 0, 0.5], ["S", "4i", 0.2474, 0, 0.2933], ["S", "8j", 0.2294, 0.1608, 0.7037]], "relaxed_in": "r²SCAN+rVV10", "starting_structure": "a calculated one from the Alexandria database"}, "ground_state": {"method": "r²SCAN+rVV10", "program": "dft", "energy_above_hull_meV_per_atom": 17, "magnetic_order": "ferromagnetic", "kind_of_order_is_decided_in_this_method": false}, "notes_on_the_results": {"notes": ["Every transition is moved up by 0.92 eV, which makes the least direct gap 2.29 eV, as in HSE06. The band gap in HSE06 is 2.17 eV, and without phonons nothing is absorbed between the two.", "The transition across r²SCAN+rVV10's least direct gap, at the zone-boundary point k = (0.5, 0.5, −0.5), is forbidden or nearly so: its Kane energy 2|p|²/m is under 0.01 eV. The first transition at that point whose mean Kane energy is 1 eV or more lies 1.22 eV higher.", "Some polarisation reaches 1 per μm at 2.35 eV, and at 2.54 eV all of them do, a spread of 0.19 eV. The first polarisation lies along b and the last at 26° from a, 90° apart.", "Up to 9 eV, the mean ε₂, smoothed by 0.1 eV, has a peak of 20 at 5.0 eV.", "The mean index rises by 0.2248 from 656 to 486 nm, for an Abbe number of 9.3, which doesn't count, since the crystal absorbs at or near those wavelengths.", "Sunlight (AM1.5G) offers 11.2 mA/cm² above the band gap of 2.17 eV, of which a film 500 nm thick on a mirror, with no reflection at its front, absorbs 7.8 by direct transitions. With only the radiative loss of a perfect absorber with that gap, a film's efficiency would be 13.3%.", "In a magnet one shift for all transitions is crude, and those within an ion's own shell, which colour many such crystals, are missing. With Tl, Bi and Np, spin–orbit coupling could lower the edge by anything from almost nothing to about 1.2 eV, and no value from this spectrum is corrected for that. If p, d or f levels of Tl, Bi and Np form a band edge, spin–orbit coupling mixes them, which can brighten a weak or forbidden transition, though not one that parity forbids, and can shrink the spread between polarisations. r²SCAN+rVV10 misplaces the f levels of Np, so the transitions from or to them are unreliable.", "The remaining notes are on the crystal's structure and ground state.", "The magnetic order is undecided, since the states that were compared may fill their orbitals differently."]}, "run_times": {"this_property": ["HSE06 single point with band energies, 2 runs (11 atoms, 3×3×3 k-mesh, bands at 6 k-points, spin-polarised): 2.8 to 3.5 min each on 16 vCPUs (Intel Xeon).", "PBEsol+U single point, 2 runs (11 atoms, 8 k-points, spin-polarised): 11 to 20 s each on 4 vCPUs (Intel Xeon).", "PBEsol+U search for the lowest filling of the orbitals (11 atoms, 8 k-points, spin-polarised, light settings): 1.9 min on 4 vCPUs (Intel Xeon).", "r²SCAN+rVV10 single point with independent-particle optics, 2 runs (11 atoms, 135 k-points, spin-polarised): 1.8 min (1 k-point for the optics, 30 empty bands) and 6.9 min (68 empty bands, k·p interpolation between the k-points) on 16 vCPUs (Intel Xeon).", "Together these used 4.2 vCPU-hours."]}}